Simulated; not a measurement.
{"fragment": "C2", "formula": "C2", "covered_by": "Si*, 16 in the cell, or 13.7 a nm²", "face": "CoSi(100)", "about": "Part of a network of reactions for the thermal atomic layer deposition of CoSi on itself. The slab was cut from the crystal at rev-vdW-DF2's lattice (a = 4.419 Å), and is 7.5 Å thick, with its lowest 50% of atoms held and Co and Si outermost. In rev-vdW-DF2 it had the lowest surface energy, by only 1 to 3%, of 29 endings of 6 low-index faces that aren't polar, each in its smallest cell, at chemical potentials midway between those of the film's equilibria with its two neighbouring solids. In rev-vdW-DF2's tests of this slab with Cl, CO and an adatom, a finer k-mesh than the energies' moved an energy of adsorption by up to 0.008 eV (0.5%), a wider cell (where the site was the same) by 0.005 eV (0.3%), and more held layers by 0.01 eV (0.7%), where the percentages are of those energies' mean size. The clean slab has no moment in rev-vdW-DF2, but r²SCAN+rVV10 has a magnetic state that is 20 meV an atom lower, which isn't used.", "method": "Plane-wave PAW DFT in our DFT code. rev-vdW-DF2 made the structures and vibrations, from starts that learned potentials proposed, and r²SCAN+rVV10, optB88-vdW and RPBE are single points on those structures. optB88-vdW is close kin to rev-vdW-DF2, so their agreement shows little. RPBE has no dispersion, so it binds large fragments too weakly, to the slab and to each other. A star marks what is adsorbed. Energies are electronic, with no zero-point energy unless they say so. PET-MAD ran with D3 dispersion. The slab is Co48Si48, with its lowest 48 atoms held, in a cell of 1.17 nm² by 25 Å, with a dipole correction. Its k-mesh is 2×2 shifted for structures and 3×3 for energies, which are extrapolated from a Gaussian smearing of 0.2 eV. Each energy had a search for lower electronic states. rev-vdW-DF2's also tested for a magnet, and the other methods have spin only where it found one. In a bond or a structure the slab's atoms are marked (s) and the layer's (l), and z is from the slab's highest atom under the layer alone. Atoms count as bonded within 1.22 times the sum of their covalent radii plus 0.1 Å, and hollows of different stacking aren't told apart. Wavenumbers are with the slab held still, so by the reduced mass the stretch of a bond to one of its atoms is too low, by up to about half where that atom is much the lighter. The layer is held still too, so the stretch of a heavy atom's bond to one of its light atoms can be several times too low. The layer serves as the surface. Its atoms stay near their places in the lowest arrangement found in which all touch the slab, and none of the slab's moves by over about 1.8 Å. Each energy is taken against that layer alone. Whatever the equation names is added to the whole layer. Whether such a layer would form, or last at a process's temperature, isn't tested here.", "the_layer_alone_in_rev-vdW-DF2": {"copies_by_their_bonds": {"Si to 1 Co and 1 Si": 6, "Si to 2 Co and 1 Si": 3, "Si to 1 Co": 2, "Si to 2 Co and 2 Si": 2, "Si to 1 Si": 2, "Si to 2 Co and 3 Si": 1}, "contacts_of_bonding_length_between_copies": {"Si–Si": 22}}, "known_errors": ["Against 9 binding energies of H, O and small molecules on Ru, Rh and Ir, derived from measurements, the mean absolute error was 0.33 eV (29% of the mean size) in rev-vdW-DF2, 0.49 (43%) in r²SCAN+rVV10, 0.33 (29%) in optB88-vdW and 0.29 (25%) in RPBE. In rev-vdW-DF2, all of them were too strong. RPBE's error is mostly that of NH₃ and two alkanes, which it binds too weakly or not at all. In rev-vdW-DF2, 7 differences between them of over 0.2 eV (0.61 on average) were 25% off, and 100% had the right sign. So rev-vdW-DF2 missed our pass mark (0.2 eV and 25%, with differences under 50% off and 85% right in sign). Trends between faces are barely tested. No measured case had a halogen, a precursor or a large ligand, or was on Mo or a compound.", "No measured case had B, Si, P, a bare cluster or a C–C scission, and the error in an energy of formation grows with each atom.", "That check is of clean faces. Among spectators only two values were checked, water's binding among O on Ru and CO's barrier to burning among O on Rh (with 0.44 of a layer, against the measured 0.5), and the mean absolute error was 0.18 eV (20% of the mean size) in rev-vdW-DF2, 0.33 (37%) in r²SCAN+rVV10, 0.18 (21%) in optB88-vdW and 0.27 (30%) in RPBE. These are too few for a pass.", "A lower arrangement may exist. A fragment that is no step's reactant has seldom had such a start.", "Of 161 random states and tops on covered faces, a search twice as long from another seed found one lower by over 0.1 eV for 29 (18%), by 1.12 eV at most, and only a higher one for 25. It found one for 1 of the 2 that had none.", "In 14 random cases with no spin in the narrower cells, VASP's r²SCAN+rVV10 gave the saddles' heights over their two ends within 0.008 eV of this program's on average (1.0% of their mean size), and 0.04 eV at worst."], "search": "The learned potential PET-MAD relaxed 40 starts, and then 16 changes to the lowest. Another learned potential relaxed the lowest again, with more starts. DFT relaxed 5 of the proposed structures.", "reaction": "2 CH4(g) → C2* + 4 H2(g)", "its_energy_eV": {"covered": {"rev-vdW-DF2": 4.14, "r²SCAN+rVV10": 4.64, "optB88-vdW": 4.13, "RPBE": 4.83, "range": "0.70 eV, 16% of their mean size (0.51 eV without RPBE)", "signs": "agree"}, "clean": {"rev-vdW-DF2": 3.94, "r²SCAN+rVV10": 4.13, "optB88-vdW": 4.0, "RPBE": 4.53}}, "rise_from_the_clean_face_eV": {"rev-vdW-DF2": 0.2, "r²SCAN+rVV10": 0.51, "optB88-vdW": 0.14, "RPBE": 0.3, "range": "0.37 eV, 129% of their mean size (0.37 eV without RPBE)", "signs": "agree"}, "in_rev-vdW-DF2": {"bonded": "C to 2 Si (×2)", "bonded_on_the_clean_face": "C to 2 Co and 1 Si (×2)", "bonds_to_the_slab_Å": {"C1–Si(l)": [1.89, 1.89], "C2–Si(l)": [1.87, 1.9]}, "own_bonds_Å": {"C1–C2": 1.4}, "bader_charge_e": -2.77, "bader_charges_e": {"C1": -1.4, "C2": -1.37}, "work_function_eV": {"the_layer_alone": 4.54, "with_it": 4.56}, "wavenumbers_cm-1": "279 390 482 685 805 1234", "structure_Å": "C1 0.00 0.00 2.24; C2 -1.14 -0.79 2.11; Si(l) 0.01 1.87 1.98; Si(l) 1.47 -1.16 1.95; Si(l) -2.72 0.06 1.57; Si(l) -0.47 -2.53 1.71"}, "doubts": ["Some of these results are doubtful; see the notes after them."], "notes_on_the_results": {"doubts": ["C2* moves distant atoms of the slab or the layer by up to 1.34 Å, so its energy may include a change of the face itself."]}, "run_times": ["a search for a fragment's layers with the learned potential PET-MAD (120 atoms): 4,148 s on 16 vCPUs (AMD EPYC).", "anneals by molecular dynamics, and relaxations with a learned potential, and not DFT (112 atoms): 157 s on one shared H100.", "relaxations with a learned potential, and not DFT, 2 runs (112 to 114 atoms): 2 to 7 s each on one shared H100.", "rev-vdW-DF2 relaxation of a slab in our DFT code, 10 runs (112 to 114 atoms): 84 to 365 s each on 16 vCPUs (AMD EPYC, Intel Xeon).", "rev-vdW-DF2 single point on a slab in our DFT code, with a search for lower electronic states, 4 runs (112 to 114 atoms): 29 to 812 s each on 16 vCPUs (AMD EPYC, Intel Xeon).", "a search for a fragment's poses with the learned potential PET-MAD (114 atoms): 373 s on 16 vCPUs (Intel Xeon).", "r²SCAN+rVV10 single point on a slab in our DFT code, with a search for lower electronic states, 2 runs (112 to 114 atoms): 248 to 573 s each on 16 vCPUs (AMD EPYC, Intel Xeon).", "optB88-vdW single point on a slab in our DFT code, with a search for lower electronic states, 2 runs (112 to 114 atoms): 49 to 139 s each on 16 vCPUs (AMD EPYC, Intel Xeon).", "RPBE single point on a slab in our DFT code, with a search for lower electronic states, 2 runs (112 to 114 atoms): 55 to 96 s each on 16 vCPUs (Intel Xeon).", "rev-vdW-DF2 force constants of an adsorbate by finite differences in our DFT code (114 atoms): 434 s on 16 vCPUs (Intel Xeon)."]}